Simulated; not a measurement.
{"material": "amorphous B₀.₉Ti₀.₁O₁.₅₅ on GaP", "family": "amorphous insulators on silicon, germanium and other cubic channels", "design": {"channel": "GaP", "host": "B", "guest": "Ti", "share": 0.1, "nitrogen": 0}, "what": "one cell of amorphous B₀.₉Ti₀.₁O₁.₅₅", "formula": "Ti5B46O79", "method": "Quenched from the melt with the learned potential PET-MAD, which also gave the vibrations, and relaxed with its cell in r²SCAN (our DFT code). The gap with vibrations is from one snapshot, so its difference from the gap at rest is noisy. A gap is at Γ. It passes over one filled level for every 20 anions, and up to as many empty ones that are spread over fewer than ten atoms. The optical permittivity is from r²SCAN in VASP.", "check_against_measurements": {"summary": "This method failed its check, against internal photoemission from one group on 12 channels and photoemission from seven groups on silicon. Between channels, a change in the insulator's conduction edge over the channel's valence edge was 0.68 eV off (root mean square), where 0.5 was allowed and predicting no change gives 0.70. A change of insulator was 0.69 eV off for electrons, against 0.64, and 0.87 for holes, against 0.92. Without silica, both were about twice as far off as predicting no change. Against internal photoemission, the conduction edges of insulators other than silica lay 0.5 eV too low on silicon, on average, and 0.5 eV too high on germanium. Barriers for holes were 0.7 eV too high on average, and Al₂O₃'s and HfO₂'s on silicon 0.9 to 2.3 eV too high. Nine of the alloy channels weren't compared, SiGe among them. The channel's gap, which the barrier for electrons subtracts, is unchecked, as are the density, the permittivity and the bonds.", "properties": {}}, "caveats": ["By our own rule, a cell is partly crystallised if its cations' strongest Bragg peak is over half a perfect crystal's. Glassy ones have 0.15 to 0.4 of it, and some lie between.", "The hybrid's gaps of these glasses can miss those of real films by about 2 eV either way. Silica's is 9.9 eV against a measured 8.9 (Afanas'ev and Stesmans, 2000)."], "quench_ps": 13.8, "partly_crystallised": false, "density_g_cm3": 1.825, "optical_permittivity_zz": 2.229, "gap_ev": {"r2scan": 4.498, "hse06": 5.886, "dielectric_dependent_pbe0": 8.854, "dielectric_dependent_pbe0_with_vibrations": 8.349}, "cations": {"B": {"anions_around": 3.0, "median_bond_angstrom": 1.367}, "Ti": {"anions_around": 4.6, "median_bond_angstrom": 1.818}}, "largest_force_left_ev_angstrom": 0.052, "structure_from_learned_potential": {"lattice_angstrom": [[12.198, 0.0, 0.0], [0.0, 12.198, 0.0], [0.0, 0.0, 12.198]], "sites_fractional": [["B", 0.0968, 0.4602, 0.0717], ["Ti", 0.5133, 0.0024, 0.97], ["B", 0.3931, 0.4441, 0.2512], ["O", 0.3327, 0.3509, 0.2669], ["O", 0.2645, 0.2835, 0.6724], ["B", 0.5905, 0.8952, 0.5898], ["B", 0.8687, 0.9566, 0.5236], ["O", 0.9101, 0.3181, 0.4813], ["B", 0.2041, 0.7697, 0.3426], ["O", 0.2113, 0.1527, 0.1938], ["O", 0.0195, 0.5516, 0.5426], ["B", 0.4229, 0.0326, 0.3808], ["O", 0.6357, 0.153, 0.3003], ["O", 0.4082, 0.4847, 0.1473], ["B", 0.5813, 0.3921, 0.7526], ["O", 0.9081, 0.5885, 0.9303], ["B", 0.645, 0.7741, 0.4281], ["O", 0.5818, 0.5018, 0.7425], ["O", 0.6187, 0.0022, 0.6097], ["O", 0.0964, 0.3546, 0.286], ["O", 0.8399, 0.4281, 0.0205], ["O", 0.6085, 0.8971, 0.9204], ["Ti", 0.401, 0.2644, 0.8905], ["B", 0.328, 0.7143, 0.8363], ["B", 0.0145, 0.7865, 0.3071], ["O", 0.1934, 0.9968, 0.8541], ["O", 0.8685, 0.8853, 0.6098], ["B", 0.5515, 0.1952, 0.3609], ["O", 0.3898, 0.9237, 0.9614], ["Ti", 0.2087, 0.2995, 0.2052], ["O", 0.725, 0.3547, 0.4411], ["O", 0.8757, 0.6717, 0.4908], ["B", 0.616, 0.3785, 0.4372], ["O", 0.7689, 0.9245, 0.0285], ["O", 0.0335, 0.5245, 0.354], ["O", 0.5616, 0.8446, 0.2091], ["B", 0.4639, 0.7687, 0.6934], ["O", 0.1713, 0.3754, 0.0816], ["O", 0.2249, 0.1173, 0.0082], ["O", 0.281, 0.8312, 0.3943], ["O", 0.8318, 0.4899, 0.5302], ["O", 0.4371, 0.5001, 0.3356], ["B", 0.0662, 0.7437, 0.7859], ["B", 0.7044, 0.0651, 0.5772], ["O", 0.4991, 0.8612, 0.6427], ["O", 0.6869, 0.1622, 0.7981], ["B", 0.387, 0.4433, 0.0461], ["B", 0.8224, 0.3881, 0.4857], ["B", 0.3428, 0.8307, 0.0034], ["O", 0.0368, 0.9483, 0.6738], ["B", 0.5672, 0.6112, 0.749], ["B", 0.6871, 0.6604, 0.9119], ["B", 0.3299, 0.7507, 0.1975], ["O", 0.5306, 0.0131, 0.1176], ["O", 0.6535, 0.8322, 0.5226], ["O", 0.8705, 0.2197, 0.3167], ["O", 0.3977, 0.3335, 0.0223], ["O", 0.7409, 0.303, 0.1306], ["O", 0.9889, 0.1439, 0.4487], ["O", 0.7287, 0.7486, 0.9662], ["B", 0.2922, 0.9048, 0.4799], ["O", 0.9497, 0.9532, 0.444], ["O", 0.379, 0.4885, 0.5239], ["B", 0.0673, 0.963, 0.2167], ["B", 0.7556, 0.0328, 0.0486], ["O", 0.2198, 0.0923, 0.6657], ["O", 0.2316, 0.7224, 0.2444], ["O", 0.7195, 0.5568, 0.9418], ["B", 0.2245, 0.0884, 0.9002], ["B", 0.9597, 0.8673, 0.6737], ["O", 0.4695, 0.1386, 0.9151], ["B", 0.2475, 0.1812, 0.7177], ["B", 0.8243, 0.5243, 0.9655], ["O", 0.4665, 0.1342, 0.3977], ["O", 0.0726, 0.6542, 0.8542], ["O", 0.7057, 0.1733, 0.607], ["O", 0.3112, 0.6067, 0.804], ["O", 0.4233, 0.7106, 0.2429], ["B", 0.9095, 0.5703, 0.5214], ["O", 0.6909, 0.0966, 0.9771], ["B", 0.9231, 0.2275, 0.4161], ["O", 0.2922, 0.4108, 0.8186], ["B", 0.513, 0.9458, 0.205], ["B", 0.5117, 0.7679, 0.2776], ["O", 0.3823, 0.7843, 0.7675], ["B", 0.7082, 0.1832, 0.9055], ["Ti", 0.7596, 0.1906, 0.2266], ["O", 0.0975, 0.7592, 0.3782], ["O", 0.0831, 0.5054, 0.9713], ["B", 0.2618, 0.3889, 0.7098], ["O", 0.2659, 0.1798, 0.8349], ["O", 0.3607, 0.5181, 0.967], ["B", 0.0847, 0.5334, 0.4544], ["B", 0.268, 0.4949, 0.5391], ["O", 0.444, 0.9723, 0.2894], ["B", 0.1842, 0.0857, 0.1081], ["O", 0.2445, 0.8891, 0.5773], ["B", 0.7003, 0.8568, 0.9689], ["O", 0.2299, 0.4693, 0.6414], ["O", 0.7867, 0.0312, 0.5093], ["O", 0.1194, 0.9964, 0.1221], ["O", 0.6605, 0.3329, 0.6998], ["B", 0.4572, 0.4857, 0.4443], ["O", 0.1596, 0.7989, 0.7664], ["O", 0.5656, 0.4704, 0.4764], ["B", 0.0589, 0.4592, 0.2675], ["O", 0.7357, 0.7418, 0.3734], ["O", 0.803, 0.0786, 0.1377], ["O", 0.3086, 0.7439, 0.9425], ["O", 0.9126, 0.7437, 0.3123], ["O", 0.7469, 0.2836, 0.9351], ["B", 0.9956, 0.044, 0.3962], ["O", 0.3326, 0.8255, 0.1145], ["O", 0.1973, 0.5257, 0.4582], ["O", 0.5451, 0.7517, 0.3825], ["B", 0.7739, 0.3383, 0.0306], ["O", 0.0354, 0.8575, 0.2221], ["O", 0.0505, 0.0378, 0.2994], ["B", 0.0195, 0.5837, 0.9203], ["O", 0.5079, 0.6665, 0.6722], ["Ti", 0.181, 0.9408, 0.7052], ["O", 0.0447, 0.5002, 0.1634], ["O", 0.5474, 0.3033, 0.3898], ["B", 0.8426, 0.7182, 0.3948], ["O", 0.5013, 0.3378, 0.8101], ["O", 0.6115, 0.6746, 0.831], ["B", 0.6827, 0.2233, 0.7037], ["B", 0.318, 0.5142, 0.864], ["O", 0.3569, 0.9957, 0.4623], ["O", 0.9678, 0.7744, 0.7368]]}, "structure_after_r2scan": {"lattice_angstrom": [[12.579, -0.093, 0.104], [-0.093, 12.193, 0.053], [0.104, 0.053, 11.867]], "sites_fractional": [["B", 0.0982, 0.4534, 0.063], ["Ti", 0.5188, 0.9915, 0.9698], ["B", 0.4049, 0.4499, 0.245], ["O", 0.3329, 0.3679, 0.2695], ["O", 0.2654, 0.274, 0.6575], ["B", 0.6021, 0.8754, 0.5814], ["B", 0.8766, 0.961, 0.5218], ["O", 0.9034, 0.3377, 0.4848], ["B", 0.1737, 0.7984, 0.3171], ["O", 0.2257, 0.1621, 0.1896], ["O", 0.0253, 0.5468, 0.545], ["B", 0.4177, 0.0425, 0.3943], ["O", 0.6289, 0.169, 0.3193], ["O", 0.4199, 0.4868, 0.1362], ["B", 0.584, 0.3826, 0.7545], ["O", 0.9126, 0.5815, 0.9278], ["B", 0.6508, 0.7377, 0.431], ["O", 0.5988, 0.4917, 0.7615], ["O", 0.6289, 0.9811, 0.6104], ["O", 0.1021, 0.3582, 0.2865], ["O", 0.8402, 0.4201, 0.0178], ["O", 0.6178, 0.8937, 0.9191], ["Ti", 0.4056, 0.2516, 0.8913], ["B", 0.3235, 0.7042, 0.8264], ["B", 0.9841, 0.8212, 0.298], ["O", 0.2041, 0.9858, 0.8522], ["O", 0.876, 0.8825, 0.6044], ["B", 0.5534, 0.1984, 0.3972], ["O", 0.3998, 0.9099, 0.9524], ["Ti", 0.2159, 0.3082, 0.2068], ["O", 0.7218, 0.3715, 0.4587], ["O", 0.908, 0.6784, 0.4809], ["B", 0.6149, 0.388, 0.4629], ["O", 0.7646, 0.9263, 0.0403], ["O", 0.0389, 0.5288, 0.3497], ["O", 0.5413, 0.8592, 0.2664], ["B", 0.4683, 0.7493, 0.6891], ["O", 0.1776, 0.3776, 0.0778], ["O", 0.2489, 0.1111, 0.0028], ["O", 0.2326, 0.8816, 0.3628], ["O", 0.8346, 0.5082, 0.5389], ["O", 0.4635, 0.4975, 0.3255], ["B", 0.0671, 0.7304, 0.7731], ["B", 0.7067, 0.0521, 0.5748], ["O", 0.5109, 0.8352, 0.6295], ["O", 0.6811, 0.1539, 0.798], ["B", 0.394, 0.4398, 0.0364], ["B", 0.8187, 0.4064, 0.4949], ["B", 0.3544, 0.8161, 0.9973], ["O", 0.0324, 0.946, 0.686], ["B", 0.5776, 0.6002, 0.762], ["B", 0.697, 0.6602, 0.9193], ["B", 0.3269, 0.7575, 0.2091], ["O", 0.5334, 0.9909, 0.1195], ["O", 0.6644, 0.821, 0.5065], ["O", 0.8612, 0.2348, 0.3211], ["O", 0.3954, 0.328, 0.0219], ["O", 0.7296, 0.3039, 0.1318], ["O", 0.981, 0.1663, 0.454], ["O", 0.7372, 0.7507, 0.971], ["B", 0.2661, 0.9185, 0.4659], ["O", 0.9613, 0.9733, 0.447], ["O", 0.3788, 0.5101, 0.5087], ["B", 0.0558, 0.9951, 0.2122], ["B", 0.7474, 0.0338, 0.0608], ["O", 0.2142, 0.0849, 0.6549], ["O", 0.22, 0.742, 0.2306], ["O", 0.7286, 0.5581, 0.953], ["B", 0.2416, 0.0771, 0.8933], ["B", 0.9623, 0.8611, 0.6705], ["O", 0.477, 0.1317, 0.9211], ["B", 0.2527, 0.1715, 0.7045], ["B", 0.829, 0.5202, 0.9678], ["O", 0.4775, 0.1263, 0.4367], ["O", 0.0718, 0.6354, 0.8352], ["O", 0.6979, 0.161, 0.601], ["O", 0.2997, 0.5978, 0.7946], ["O", 0.396, 0.7301, 0.2921], ["B", 0.9214, 0.5762, 0.524], ["O", 0.6869, 0.0944, 0.9839], ["B", 0.9151, 0.2467, 0.42], ["O", 0.2958, 0.4, 0.8076], ["B", 0.4992, 0.9535, 0.2231], ["B", 0.496, 0.767, 0.3153], ["O", 0.38, 0.7708, 0.7522], ["B", 0.7032, 0.1786, 0.9069], ["Ti", 0.749, 0.1994, 0.2384], ["O", 0.0703, 0.7759, 0.3475], ["O", 0.0783, 0.4875, 0.9569], ["B", 0.2659, 0.3786, 0.6968], ["O", 0.2844, 0.165, 0.8211], ["O", 0.3706, 0.5107, 0.9512], ["B", 0.0892, 0.5367, 0.452], ["B", 0.2713, 0.5026, 0.5269], ["O", 0.4286, 0.0135, 0.2831], ["B", 0.1969, 0.0942, 0.1046], ["O", 0.2231, 0.8821, 0.5637], ["B", 0.7052, 0.8573, 0.9734], ["O", 0.2358, 0.4594, 0.6271], ["O", 0.7917, 0.0271, 0.507], ["O", 0.1191, 0.0162, 0.1183], ["O", 0.6553, 0.3224, 0.6936], ["B", 0.4656, 0.4979, 0.4407], ["O", 0.1573, 0.7904, 0.761], ["O", 0.5651, 0.4835, 0.4876], ["B", 0.0626, 0.4605, 0.2638], ["O", 0.7374, 0.6849, 0.3926], ["O", 0.7873, 0.0821, 0.1532], ["O", 0.3078, 0.7355, 0.9359], ["O", 0.8817, 0.7867, 0.3193], ["O", 0.7428, 0.2797, 0.9321], ["B", 0.9955, 0.0698, 0.3977], ["O", 0.3647, 0.8022, 0.1112], ["O", 0.1986, 0.5377, 0.4509], ["O", 0.5518, 0.71, 0.3926], ["B", 0.7692, 0.3349, 0.0291], ["O", 0.0003, 0.8995, 0.2156], ["O", 0.0479, 0.0717, 0.296], ["B", 0.0188, 0.5687, 0.9079], ["O", 0.5112, 0.6457, 0.6864], ["Ti", 0.1744, 0.9347, 0.7013], ["O", 0.0456, 0.4953, 0.155], ["O", 0.5478, 0.3015, 0.4396], ["B", 0.8424, 0.7161, 0.3997], ["O", 0.4991, 0.3292, 0.8059], ["O", 0.623, 0.6708, 0.8374], ["B", 0.6763, 0.2128, 0.6991], ["B", 0.3191, 0.5044, 0.8515], ["O", 0.3479, 0.9944, 0.4678], ["O", 0.9727, 0.761, 0.7221]]}, "run_times": ["r²SCAN and HSE06 on the channel's crystal in our DFT code (8 atoms): 15 s on 16 vCPUs (AMD EPYC).", "melt, quench and vibrations of the glass with PET-MAD, 6 runs (130 atoms): 2,050 to 2,421 s each on 4 vCPUs (Intel Xeon).", "r²SCAN relaxation of the glass in our DFT code, 6 runs (130 atoms): 234 to 874 s each on 16 vCPUs (AMD EPYC).", "levels of the glass in our DFT code, once with HSE06 and twice with dielectric-dependent PBE0, 6 runs (130 atoms): 256 to 439 s each on 16 vCPUs (AMD EPYC).", "melt and quench of the insulator on the channel with PET-MAD, 10 runs (248 atoms): 749 to 1,585 s each on 16 vCPUs (AMD EPYC, Intel Xeon).", "r²SCAN relaxation of the stack in our DFT code, 10 runs (248 atoms): 198 to 351 s each on 16 vCPUs (AMD EPYC, Intel Xeon)."]}